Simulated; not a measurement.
{"formula": "Sc6Mg5Sn", "space_group": "Cmmm", "property": "relaxed structure and formation energy", "method": {"name": "r²SCAN", "program": "dft", "known_error": "On alloys and other crystals with few anions or none in our tests, it missed measured formation enthalpies by 0.05 eV per atom and volumes by 1.5% on average. Its competing phases and elements may have used any of our builds. Put on one zero, their energies agreed within 0.13 meV per atom in nine of ten, but about one magnetic run in fifty ended in another state."}, "notes": ["A learned potential took the relaxation's first steps, and DFT finished it. No distortion of lower symmetry was looked for, except any that an order of spins or orbitals brings, so the crystal may be unstable against one.", "The values with spin–orbit coupling rest on a further run, with no atom moved and the spins started along c. All the others leave it out.", "The hull is built from a list of measured and predicted phases of these elements, in the same method. Most of those were relaxed by a learned potential and then loosely by DFT, which in a few left the potential's cell as it was.", "In our tests the cohesive energies of 22 transition metals missed by 0.4 eV per atom on average, and a compound carries its elements' errors in proportion.", "The states at the Fermi level are averaged over about 0.1 eV.", "A label such as Sc1 counts that element's sites, in the structure's order.", "The formation energy is relative to hcp Sc (ferromagnetic in r²SCAN, unlike the real metal; the moments lower that metal by about 40 meV per Sc atom), hcp Mg and grey Sn.", "Our list of phases has no other structure of this formula, so none was compared.", "r²SCAN puts grey tin, the reference for Sn, about 0.1 eV per atom too far below white tin, the metal (against the real difference in Mehl et al., arXiv:2010.07168). So a metal's formation energy can be about 0.1 eV too high for each Sn atom, as our fit to measured intermetallics also finds, with a wide scatter. That changes its energy above the hull only where elemental Sn is a competing phase."], "caution": "Some of these results are doubtful; see the notes after them.", "structure": {"cell": {"a": 5.077, "b": 15.25, "c": 7.081}, "sites": [["Sc", "4k", 0, 0, 0.2512], ["Sc", "8n", 0, 0.3335, 0.2487], ["Mg", "2b", 0.5, 0, 0], ["Mg", "4i", 0, 0.166, 0], ["Mg", "4j", 0, 0.1716, 0.5], ["Sn", "2c", 0.5, 0, 0.5]], "relaxed_in": "r²SCAN", "before_relaxation": {"source": "a calculated one from the Alexandria database", "space_group": "Cmmm", "cell": {"a": 5.064, "b": 15.226, "c": 7.098}, "sites": [["Sc", "4k", 0, 0, 0.25], ["Sc", "8n", 0, 0.3333, 0.2481], ["Mg", "2b", 0.5, 0, 0], ["Mg", "4i", 0, 0.1659, 0], ["Mg", "4j", 0, 0.1715, 0.5], ["Sn", "2c", 0.5, 0, 0.5]]}}, "values": {"formation_energy_eV_per_atom": -0.182, "energy_above_hull_meV_per_atom": 15, "cohesive_energy_eV_per_atom": 3.18, "band_gap_eV": 0.0, "states_at_fermi_level_per_eV_per_atom": 0.73, "unenhanced_sommerfeld_coefficient_mJ_per_K2_per_mol_of_atoms": 1.73, "density_g_per_cm3": 3.09, "volume_Å3_per_atom": 22.84, "magnetic_order": "antiferromagnetic", "kind_of_order_is_decided_in_this_method": true, "net_moment_μB_per_formula_unit": 0.0, "formation_energy_with_spin_orbit_eV_per_atom": -0.182, "band_gap_with_spin_orbit_eV": 0.0, "states_at_fermi_level_with_spin_orbit_per_eV_per_atom": 0.73, "dimensions_of_bonding": 3, "is_polar": false, "nearest_neighbours_Å": {"Sc–Mg": 3.04, "Sc–Sn": 3.09}, "neighbours": {"Sc1": "2 Sn at 3.09 Å, 6 Mg (2 at 3.09, 2 at 3.10 and 2 at 3.16 Å) and 6 Sc (1 at 3.52, 1 at 3.56 and 4 at 3.59 Å)", "Sc2": "7 Mg (1 at 3.04, 3 at 3.09 and 3 at 3.10 Å), 1 Sn at 3.10 Å and 6 Sc at 3.52 to 3.60 Å", "Mg1": "8 Sc (4 at 3.09 and 4 at 3.10 Å), 2 Sn at 3.54 Å and 4 Mg at 3.58 Å", "Mg2": "8 Sc (6 at 3.09 and 2 at 3.10 Å) and 6 Mg (2 at 3.54, 2 at 3.58 and 2 at 3.61 Å)", "Mg3": "8 Sc (2 at 3.04, 4 at 3.10 and 2 at 3.16 Å), 4 Mg (2 at 3.49 and 2 at 3.54 Å) and 2 Sn at 3.65 Å", "Sn": "8 Sc (4 at 3.09 and 4 at 3.10 Å) and 6 Mg (2 at 3.54 and 4 at 3.65 Å)"}, "lowest_mixture_of_other_formulas": [{"formula": "ScMg", "space_group": "Pm-3m", "share_of_atoms": 0.667, "formation_energy_eV_per_atom": -0.039, "structure_is_from": "the Materials Project"}, {"formula": "Sc5Sn3", "space_group": "P6_3/mcm", "share_of_atoms": 0.222, "formation_energy_eV_per_atom": -0.753, "structure_is_from": "the Materials Project"}, {"formula": "ScMg3", "space_group": "P6_3/mmc", "share_of_atoms": 0.111, "formation_energy_eV_per_atom": -0.033, "structure_is_from": "the Materials Project"}], "energy_above_that_mixture_meV_per_atom": 15}, "notes_on_the_results": {"notes": ["The relaxed crystal is itself among the listed phases, one from Alexandria.", "DFT often gives a metal weak moments that the real one lacks, so this one's may not be real.", "In its magnetic order, a distortion strains the crystal by up to 1.4% and shifts atoms by up to 0.02 Å, which is averaged out in the structure that is given."]}, "run_times": {"relaxation_and_ground_state": ["The learned potential PET-MAD, first guess at the structure, which DFT may not use (12 atoms): 17 s on 4 vCPUs (AMD EPYC).", "r²SCAN single point, 15 runs: from 7 s (12 atoms, 144 k-points, light settings) to 3.4 min (24 atoms, 80 k-points, spin-polarised, light settings) on 4 vCPUs, summing to 24 min.", "r²SCAN single point, 3 runs (24 atoms, spin-polarised, light settings): from 4 s (96 k-points) to 5 s (72 k-points) on one H100 GPU, summing to 13 s.", "r²SCAN single point, 4 runs (spin-polarised): from 35 s (12 atoms, 320 k-points) to 92 s (24 atoms, 192 k-points) on 16 vCPUs (AMD EPYC), summing to 3.4 min.", "r²SCAN relaxation (12 atoms, 144 k-points, spin-polarised, 4 steps): 65 s on 4 vCPUs (Intel Xeon 6975P-C).", "r²SCAN relaxation (24 atoms, 72 k-points, spin-polarised, 5 steps): 6 s on one H100 GPU.", "r²SCAN relaxation, 3 runs (spin-polarised): from 87 s (12 atoms, 384 k-points, 4 steps) to 2.9 min (24 atoms, 192 k-points, 4 steps) on 16 vCPUs, summing to 6.0 min.", "r²SCAN single point with band energies (24 atoms, 192 k-points, bands at 159 k-points, spin-polarised): 7 s on one H100 GPU.", "r²SCAN single point with density of states (24 atoms, 36 k-points, 288-point k-mesh for the density of states, spin-polarised): 42 s on 16 vCPUs (AMD EPYC).", "r²SCAN+SOC single point with density of states (24 atoms, 36 k-points, 288-point k-mesh for the density of states): 19 min on 16 vCPUs (AMD EPYC).", "Together these used 9.4 vCPU-hours and 25 s of an H100."]}}